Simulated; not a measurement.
{"series": "A free film of TiO2, 6 layers of cations thick, with 4 in each, at its crystal's own lattice, doped with 1 × (1 Ce for Ti) in the cell", "what_changes": "the phase and its face", "about": "These values are gathered from the members' own records, and the series may have further members that aren't given here. A pair of members is compared in the methods that have both. The methods disagree on it if two put it in opposite orders, each by more than any stated margin, and it's otherwise too close to tell if one is within that margin. Signs are counted likewise. A percentage is null where the mean size is within the margin. Agreement between methods doesn't show that they're right.", "quantities": [{"quantity": "the segregation energy from the middle to the top layer, in eV for each atom of the first-named dopant", "methods_and_checks": ["Single points, in VASP unless another code is named, on r²SCAN+rVV10 structures that the learned potential PET-MAD searched, at 0 K with static nuclei. One-shot HSE06 is HSE06's energy and levels on r²SCAN+rVV10's orbitals, without self-consistency. Each member is in the lowest form that was found to keep its phase and its dopants' depth, and their sites in those needn't be alike. r²SCAN+rVV10's segregation energies, against 4 estimated from annealed surfaces (Y in ZrO2 and Al2O3, Ca in MgO and Mg in Al2O3): 143% off on average (our mark is 50%), and 3 are too large in size; 4 of 4 have the right sign. This missed our marks. Their trends across dopants, and the solution energies, are unchecked. A search with twice the effort, from another seed, found a lower form, by over 0.05 eV a cell, in 3 of 35 of the dopants' depths that keep their phase. The largest gain was 1.05 eV a cell, or 70% of their mean solution energy."], "members": [{"member": "anatase (I4₁/amd), (101)", "r²SCAN+rVV10": -1.026, "r²SCAN": -1.001, "PBEsol": -0.855, "LDA": -0.921, "one-shot HSE06": -0.918}, {"member": "rutile (P4₂/mnm), (110)", "r²SCAN+rVV10": -0.813, "r²SCAN": -0.734, "PBEsol": -0.644, "LDA": -0.772, "one-shot HSE06": -0.514}], "agreement": {"margin": 0.03, "all methods": {"on_each_member's_sign": {"agree": 2, "disagree": 0}, "on_each_pair's_order": {"agree": 1, "disagree": 0}}, "r²SCAN against r²SCAN+rVV10": {"on_each_member's_sign": {"agree": 2, "disagree": 0}, "on_each_pair's_order": {"agree": 1, "disagree": 0}, "mean_difference": 0.052, "mean_absolute_difference_as_percent_of_the_mean_size": 5.7, "mean_absolute_difference_in_changes_between_members_as_percent_of_their_mean_size": 25.4}, "PBEsol against r²SCAN+rVV10": {"on_each_member's_sign": {"agree": 2, "disagree": 0}, "on_each_pair's_order": {"agree": 1, "disagree": 0}, "mean_difference": 0.17, "mean_absolute_difference_as_percent_of_the_mean_size": 18.5, "mean_absolute_difference_in_changes_between_members_as_percent_of_their_mean_size": 0.9}, "LDA against r²SCAN+rVV10": {"on_each_member's_sign": {"agree": 2, "disagree": 0}, "on_each_pair's_order": {"agree": 1, "disagree": 0}, "mean_difference": 0.073, "mean_absolute_difference_as_percent_of_the_mean_size": 7.9, "mean_absolute_difference_in_changes_between_members_as_percent_of_their_mean_size": 30.0}, "one-shot HSE06 against r²SCAN+rVV10": {"on_each_member's_sign": {"agree": 2, "disagree": 0}, "on_each_pair's_order": {"agree": 1, "disagree": 0}, "mean_difference": 0.203, "mean_absolute_difference_as_percent_of_the_mean_size": 22.1, "mean_absolute_difference_in_changes_between_members_as_percent_of_their_mean_size": 89.7}}}, {"quantity": "the segregation energy from the middle to the second layer, in eV for each atom of the first-named dopant", "methods_and_checks": ["Single points, in VASP unless another code is named, on r²SCAN+rVV10 structures that the learned potential PET-MAD searched, at 0 K with static nuclei. One-shot HSE06 is HSE06's energy and levels on r²SCAN+rVV10's orbitals, without self-consistency. Each member is in the lowest form that was found to keep its phase and its dopants' depth, and their sites in those needn't be alike. r²SCAN+rVV10's segregation energies, against 4 estimated from annealed surfaces (Y in ZrO2 and Al2O3, Ca in MgO and Mg in Al2O3): 143% off on average (our mark is 50%), and 3 are too large in size; 4 of 4 have the right sign. This missed our marks. Their trends across dopants, and the solution energies, are unchecked. A search with twice the effort, from another seed, found a lower form, by over 0.05 eV a cell, in 3 of 35 of the dopants' depths that keep their phase. The largest gain was 1.05 eV a cell, or 70% of their mean solution energy."], "members": [{"member": "anatase (I4₁/amd), (101)", "r²SCAN+rVV10": -0.083, "r²SCAN": -0.079, "PBEsol": -0.08, "LDA": -0.09, "one-shot HSE06": -0.083}, {"member": "rutile (P4₂/mnm), (110)", "r²SCAN+rVV10": -0.089, "r²SCAN": -0.085, "PBEsol": -0.065, "LDA": -0.07, "one-shot HSE06": -0.085}], "agreement": {"margin": 0.03, "all methods": {"on_each_member's_sign": {"agree": 2, "disagree": 0}, "on_each_pair's_order": {"agree": 0, "disagree": 0, "too_close_to_tell": 1}}, "r²SCAN against r²SCAN+rVV10": {"on_each_member's_sign": {"agree": 2, "disagree": 0}, "on_each_pair's_order": {"agree": 0, "disagree": 0, "too_close_to_tell": 1}, "mean_difference": 0.004, "mean_absolute_difference_as_percent_of_the_mean_size": 4.7, "mean_absolute_difference_in_changes_between_members_as_percent_of_their_mean_size": null}, "PBEsol against r²SCAN+rVV10": {"on_each_member's_sign": {"agree": 2, "disagree": 0}, "on_each_pair's_order": {"agree": 0, "disagree": 0, "too_close_to_tell": 1}, "mean_difference": 0.0135, "mean_absolute_difference_as_percent_of_the_mean_size": 15.7, "mean_absolute_difference_in_changes_between_members_as_percent_of_their_mean_size": null}, "LDA against r²SCAN+rVV10": {"on_each_member's_sign": {"agree": 2, "disagree": 0}, "on_each_pair's_order": {"agree": 0, "disagree": 0, "too_close_to_tell": 1}, "mean_difference": 0.006, "mean_absolute_difference_as_percent_of_the_mean_size": 15.1, "mean_absolute_difference_in_changes_between_members_as_percent_of_their_mean_size": null}, "one-shot HSE06 against r²SCAN+rVV10": {"on_each_member's_sign": {"agree": 2, "disagree": 0}, "on_each_pair's_order": {"agree": 0, "disagree": 0, "too_close_to_tell": 1}, "mean_difference": 0.002, "mean_absolute_difference_as_percent_of_the_mean_size": 2.3, "mean_absolute_difference_in_changes_between_members_as_percent_of_their_mean_size": null}}}, {"quantity": "the segregation energy from the second to the top layer, in eV for each atom of the first-named dopant", "methods_and_checks": ["Single points, in VASP unless another code is named, on r²SCAN+rVV10 structures that the learned potential PET-MAD searched, at 0 K with static nuclei. One-shot HSE06 is HSE06's energy and levels on r²SCAN+rVV10's orbitals, without self-consistency. Each member is in the lowest form that was found to keep its phase and its dopants' depth, and their sites in those needn't be alike. r²SCAN+rVV10's segregation energies, against 4 estimated from annealed surfaces (Y in ZrO2 and Al2O3, Ca in MgO and Mg in Al2O3): 143% off on average (our mark is 50%), and 3 are too large in size; 4 of 4 have the right sign. This missed our marks. Their trends across dopants, and the solution energies, are unchecked. A search with twice the effort, from another seed, found a lower form, by over 0.05 eV a cell, in 3 of 35 of the dopants' depths that keep their phase. The largest gain was 1.05 eV a cell, or 70% of their mean solution energy."], "members": [{"member": "anatase (I4₁/amd), (101)", "r²SCAN+rVV10": -0.943, "r²SCAN": -0.923, "PBEsol": -0.776, "LDA": -0.83, "one-shot HSE06": -0.834}, {"member": "rutile (P4₂/mnm), (110)", "r²SCAN+rVV10": -0.723, "r²SCAN": -0.649, "PBEsol": -0.579, "LDA": -0.702, "one-shot HSE06": -0.43}], "agreement": {"margin": 0.03, "all methods": {"on_each_member's_sign": {"agree": 2, "disagree": 0}, "on_each_pair's_order": {"agree": 1, "disagree": 0}}, "r²SCAN against r²SCAN+rVV10": {"on_each_member's_sign": {"agree": 2, "disagree": 0}, "on_each_pair's_order": {"agree": 1, "disagree": 0}, "mean_difference": 0.047, "mean_absolute_difference_as_percent_of_the_mean_size": 5.6, "mean_absolute_difference_in_changes_between_members_as_percent_of_their_mean_size": 24.5}, "PBEsol against r²SCAN+rVV10": {"on_each_member's_sign": {"agree": 2, "disagree": 0}, "on_each_pair's_order": {"agree": 1, "disagree": 0}, "mean_difference": 0.155, "mean_absolute_difference_as_percent_of_the_mean_size": 18.7, "mean_absolute_difference_in_changes_between_members_as_percent_of_their_mean_size": 10.5}, "LDA against r²SCAN+rVV10": {"on_each_member's_sign": {"agree": 2, "disagree": 0}, "on_each_pair's_order": {"agree": 1, "disagree": 0}, "mean_difference": 0.067, "mean_absolute_difference_as_percent_of_the_mean_size": 8.0, "mean_absolute_difference_in_changes_between_members_as_percent_of_their_mean_size": 41.8}, "one-shot HSE06 against r²SCAN+rVV10": {"on_each_member's_sign": {"agree": 2, "disagree": 0}, "on_each_pair's_order": {"agree": 1, "disagree": 0}, "mean_difference": 0.201, "mean_absolute_difference_as_percent_of_the_mean_size": 24.1, "mean_absolute_difference_in_changes_between_members_as_percent_of_their_mean_size": 83.6}}}, {"quantity": "the solution energy in the middle, against the dopants' and the host's own compounds, in eV for each atom of the first-named dopant", "methods_and_checks": ["Single points, in VASP unless another code is named, on r²SCAN+rVV10 structures that the learned potential PET-MAD searched, at 0 K with static nuclei. One-shot HSE06 is HSE06's energy and levels on r²SCAN+rVV10's orbitals, without self-consistency. Each member is in the lowest form that was found to keep its phase and its dopants' depth, and their sites in those needn't be alike. r²SCAN+rVV10's segregation energies, against 4 estimated from annealed surfaces (Y in ZrO2 and Al2O3, Ca in MgO and Mg in Al2O3): 143% off on average (our mark is 50%), and 3 are too large in size; 4 of 4 have the right sign. This missed our marks. Their trends across dopants, and the solution energies, are unchecked. A search with twice the effort, from another seed, found a lower form, by over 0.05 eV a cell, in 3 of 35 of the dopants' depths that keep their phase. The largest gain was 1.05 eV a cell, or 70% of their mean solution energy."], "members": [{"member": "anatase (I4₁/amd), (101)", "r²SCAN+rVV10": 2.111, "r²SCAN": 2.063, "PBEsol": 1.903, "LDA": 1.937, "one-shot HSE06": 1.87}, {"member": "rutile (P4₂/mnm), (110)", "r²SCAN+rVV10": 2.202, "r²SCAN": 2.151, "PBEsol": 1.934, "LDA": 1.911, "one-shot HSE06": 1.911}], "agreement": {"margin": 0.03, "all methods": {"on_each_member's_sign": {"agree": 2, "disagree": 0}, "on_each_pair's_order": {"agree": 0, "disagree": 0, "too_close_to_tell": 1}}, "r²SCAN against r²SCAN+rVV10": {"on_each_member's_sign": {"agree": 2, "disagree": 0}, "on_each_pair's_order": {"agree": 1, "disagree": 0}, "mean_difference": -0.0495, "mean_absolute_difference_as_percent_of_the_mean_size": 2.3, "mean_absolute_difference_in_changes_between_members_as_percent_of_their_mean_size": 3.3}, "PBEsol against r²SCAN+rVV10": {"on_each_member's_sign": {"agree": 2, "disagree": 0}, "on_each_pair's_order": {"agree": 1, "disagree": 0}, "mean_difference": -0.238, "mean_absolute_difference_as_percent_of_the_mean_size": 11.0, "mean_absolute_difference_in_changes_between_members_as_percent_of_their_mean_size": 65.9}, "LDA against r²SCAN+rVV10": {"on_each_member's_sign": {"agree": 2, "disagree": 0}, "on_each_pair's_order": {"agree": 0, "disagree": 0, "too_close_to_tell": 1}, "mean_difference": -0.233, "mean_absolute_difference_as_percent_of_the_mean_size": 10.8, "mean_absolute_difference_in_changes_between_members_as_percent_of_their_mean_size": 128.6}, "one-shot HSE06 against r²SCAN+rVV10": {"on_each_member's_sign": {"agree": 2, "disagree": 0}, "on_each_pair's_order": {"agree": 1, "disagree": 0}, "mean_difference": -0.266, "mean_absolute_difference_as_percent_of_the_mean_size": 12.3, "mean_absolute_difference_in_changes_between_members_as_percent_of_their_mean_size": 54.9}}}, {"quantity": "the solution energy in the top layer, against the dopants' and the host's own compounds, in eV for each atom of the first-named dopant", "methods_and_checks": ["Single points, in VASP unless another code is named, on r²SCAN+rVV10 structures that the learned potential PET-MAD searched, at 0 K with static nuclei. One-shot HSE06 is HSE06's energy and levels on r²SCAN+rVV10's orbitals, without self-consistency. Each member is in the lowest form that was found to keep its phase and its dopants' depth, and their sites in those needn't be alike. r²SCAN+rVV10's segregation energies, against 4 estimated from annealed surfaces (Y in ZrO2 and Al2O3, Ca in MgO and Mg in Al2O3): 143% off on average (our mark is 50%), and 3 are too large in size; 4 of 4 have the right sign. This missed our marks. Their trends across dopants, and the solution energies, are unchecked. A search with twice the effort, from another seed, found a lower form, by over 0.05 eV a cell, in 3 of 35 of the dopants' depths that keep their phase. The largest gain was 1.05 eV a cell, or 70% of their mean solution energy."], "members": [{"member": "anatase (I4₁/amd), (101)", "r²SCAN+rVV10": 1.085, "r²SCAN": 1.062, "PBEsol": 1.048, "LDA": 1.017, "one-shot HSE06": 0.952}, {"member": "rutile (P4₂/mnm), (110)", "r²SCAN+rVV10": 1.389, "r²SCAN": 1.417, "PBEsol": 1.29, "LDA": 1.139, "one-shot HSE06": 1.397}], "agreement": {"margin": 0.03, "all methods": {"on_each_member's_sign": {"agree": 2, "disagree": 0}, "on_each_pair's_order": {"agree": 1, "disagree": 0}}, "r²SCAN against r²SCAN+rVV10": {"on_each_member's_sign": {"agree": 2, "disagree": 0}, "on_each_pair's_order": {"agree": 1, "disagree": 0}, "mean_difference": 0.0025, "mean_absolute_difference_as_percent_of_the_mean_size": 2.1, "mean_absolute_difference_in_changes_between_members_as_percent_of_their_mean_size": 16.8}, "PBEsol against r²SCAN+rVV10": {"on_each_member's_sign": {"agree": 2, "disagree": 0}, "on_each_pair's_order": {"agree": 1, "disagree": 0}, "mean_difference": -0.068, "mean_absolute_difference_as_percent_of_the_mean_size": 5.5, "mean_absolute_difference_in_changes_between_members_as_percent_of_their_mean_size": 20.4}, "LDA against r²SCAN+rVV10": {"on_each_member's_sign": {"agree": 2, "disagree": 0}, "on_each_pair's_order": {"agree": 1, "disagree": 0}, "mean_difference": -0.159, "mean_absolute_difference_as_percent_of_the_mean_size": 12.9, "mean_absolute_difference_in_changes_between_members_as_percent_of_their_mean_size": 59.9}, "one-shot HSE06 against r²SCAN+rVV10": {"on_each_member's_sign": {"agree": 2, "disagree": 0}, "on_each_pair's_order": {"agree": 1, "disagree": 0}, "mean_difference": -0.0625, "mean_absolute_difference_as_percent_of_the_mean_size": 5.7, "mean_absolute_difference_in_changes_between_members_as_percent_of_their_mean_size": 46.4}}}, {"quantity": "the change in the top's vacuum level over the bottom's, with the dopants in the top layer, in eV", "methods_and_checks": ["Single points, in VASP unless another code is named, on r²SCAN+rVV10 structures that the learned potential PET-MAD searched, at 0 K with static nuclei. One-shot HSE06 is HSE06's energy and levels on r²SCAN+rVV10's orbitals, without self-consistency. Each member is in the lowest form that was found to keep its phase and its dopants' depth, and their sites in those needn't be alike. It hasn't been checked against measurements. A search with twice the effort, from another seed, found a lower form, by over 0.05 eV a cell, in 3 of 35 of the dopants' depths that keep their phase. The largest gain was 1.05 eV a cell, or 70% of their mean solution energy. A doped film often has several nearly tied forms, and which is lowest can change the vacuum's step by 1 eV, or as much as its whole size."], "members": [{"member": "anatase (I4₁/amd), (101)", "r²SCAN+rVV10": -1.47, "r²SCAN": -1.47, "PBEsol": -1.39, "LDA": -1.4}, {"member": "rutile (P4₂/mnm), (110)", "r²SCAN+rVV10": -1.77, "r²SCAN": -1.78, "PBEsol": -1.66, "LDA": -1.66}], "agreement": {"margin": 0.05, "all methods": {"on_each_member's_sign": {"agree": 2, "disagree": 0}, "on_each_pair's_order": {"agree": 1, "disagree": 0}}, "r²SCAN against r²SCAN+rVV10": {"on_each_member's_sign": {"agree": 2, "disagree": 0}, "on_each_pair's_order": {"agree": 1, "disagree": 0}, "mean_difference": -0.005, "mean_absolute_difference_as_percent_of_the_mean_size": 0.3, "mean_absolute_difference_in_changes_between_members_as_percent_of_their_mean_size": 3.3}, "PBEsol against r²SCAN+rVV10": {"on_each_member's_sign": {"agree": 2, "disagree": 0}, "on_each_pair's_order": {"agree": 1, "disagree": 0}, "mean_difference": 0.095, "mean_absolute_difference_as_percent_of_the_mean_size": 5.9, "mean_absolute_difference_in_changes_between_members_as_percent_of_their_mean_size": 10.0}, "LDA against r²SCAN+rVV10": {"on_each_member's_sign": {"agree": 2, "disagree": 0}, "on_each_pair's_order": {"agree": 1, "disagree": 0}, "mean_difference": 0.09, "mean_absolute_difference_as_percent_of_the_mean_size": 5.6, "mean_absolute_difference_in_changes_between_members_as_percent_of_their_mean_size": 13.3}}}]}